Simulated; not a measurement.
{"formula": "RbFeZrS3", "space_group": "Cmcm", "property": "orbital make-up of the electronic states", "method": {"name": "r²SCAN, with Löwdin's projections of the states", "program": "our DFT code", "known_error": "In our tests on 61 crystals, our DFT code and VASP agreed within 0.05 eV on a centre and 1 point on a share nine times in ten, but another choice of orbitals often changes a share by 10 to 60% of itself, and typically moves a centre by 0.1 eV, or by 0.3 for an early metal's d and 0.7 for a metal's p."}, "notes": ["Our DFT code projects the states on free atoms' orbitals, made orthogonal by Löwdin's method, and our own script averages over energy, so counts and shares are approximate.", "A shell's centre is the mean energy of the middle 80% of its filled states, over all its element's atoms, and its marks are the means around their 10% and 90% points. Its count includes its share of the bonds, so a formally empty shell has one too.", "Energies are from the Fermi level, and states are counted down to −12 eV, or −17 for Rb 4p, Zr 4d and S 3p. A shell may have gaps between its marks, so its centre is a mean and needn't be a level. Weight in a distant band can pull a mark far out, and the centre too.", "Densities of states are of both spins, and are converged to about 5%, except beside narrow peaks and in dips. Those at the Fermi level are averaged over about 0.1 eV, so beside a steep edge they take in its tail.", "The empty d shell of Rb isn't projected on, though those of Ca, Sr and Ba are. So the other atoms' figures take in part of that weight, and can read up to about a fifth higher than they would beside one of those three.", "The rest of the states lies in shells that aren't named, such as most elements' outer s, or in no orbital, as between the atoms. Most metals' empty p shells aren't projected on, so their neighbours' counts and shares take in part of that weight.", "These states are calculated without spin–orbit coupling, which would split Rb 4p.", "The remaining notes are on the crystal's structure and ground state.", "Without a U, r²SCAN can turn an insulating sulfide or selenide with moments into a metal, as r²SCAN did GaV₄S₈ in our tests, though most such metals had no gap in HSE06 either.", "r²SCAN can give a metal moments that are too large, or that the real one lacks, and can choose the wrong order."], "caution": "The crystal's structure or ground state is in some doubt; see the notes after the results.", "values": {"filled_shells": {"Rb 4p": {"electrons_per_atom": 6.0, "centre_eV": -11.99, "lower_mark_eV": -12.3, "upper_mark_eV": -11.9}, "Fe 3d": {"electrons_per_atom": 6.6, "centre_eV": -2.91, "lower_mark_eV": -5.1, "upper_mark_eV": -0.5}, "Zr 4d": {"electrons_per_atom": 2.8, "centre_eV": null, "lower_mark_eV": null, "upper_mark_eV": -0.8}, "S 3p": {"electrons_per_atom": 4.8, "centre_eV": -4.09, "lower_mark_eV": -5.6, "upper_mark_eV": -2.0}}, "states_at_the_fermi_level_per_eV_per_atom": 0.23, "mean_states_per_eV_per_atom_in_ranges_from_the_fermi_level": {"−1.5 to 0 eV": 0.33, "−0.3 to 0 eV": 0.37, "0 to 0.3 eV": 0.24, "0 to 1.5 eV": 0.43}, "shares_at_the_fermi_level_percent": {"Fe 3d": 73, "Zr 4d": 12, "S 3p": 10, "the rest": 5}, "states_at_the_fermi_level_per_eV_per_atom_of_its_element": {"Fe 3d": 1.02, "Zr 4d": 0.17, "S 3p": 0.045}}, "structure": {"cell": {"a": 3.77, "b": 14.923, "c": 9.809}, "sites": [["Rb", "4c", 0, 0.2574, 0.25], ["Fe", "4c", 0, 0.5306, 0.25], ["Zr", "4a", 0, 0, 0], ["S", "4c", 0, 0.9379, 0.25], ["S", "8f", 0, 0.3847, 0.5554]], "relaxed_in": "r²SCAN", "starting_structure": "a calculated one from the Alexandria database"}, "ground_state": {"method": "r²SCAN", "program": "our DFT code", "energy_above_hull_meV_per_atom": 0, "magnetic_order": "ferromagnetic", "kind_of_order_is_decided_in_this_method": false}, "notes_on_the_results": {"notes": ["Part of Zr 4d lies far down, among the s bands, which pull its lower mark down to −10.3 eV, and can pull its centre too, which comes out at −4.08 eV, so neither is given as a value.", "Within 1.5 eV of the Fermi level the density of states, per eV and atom and averaged over about 0.1 eV, is highest (0.76) at +1.40 eV. Within 1.5 eV of the Fermi level it is lowest (0.17) at −0.65 eV.", "The remaining notes are on the crystal's structure and ground state.", "The magnetic order is undecided, since the lowest states are too close to rank with confidence.", "The gap depends on the order: in r²SCAN and on the same k-points, another state, with opposed spins and no net moment, has a gap of 0.27 eV."]}, "run_times": {"this_property": ["Our DFT code, r²SCAN single point with density of states (12 atoms, 400 k-points, 2,268-point k-mesh for the density of states, spin-polarised): 7.0 min on 16 vCPUs (Intel Xeon)."]}}